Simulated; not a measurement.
{"formula": "Sr5CaAs4", "space_group": "Immm", "property": "Bader charges", "method": {"name": "r²SCAN+rVV10, with Bader's analysis of the density", "program": "our DFT code", "known_error": "In our tests on over 100 crystals, our DFT code's and VASP's mean charges of an element differed by 0.01 e in the median, and by about 0.3 e at most, in perchlorates, where our DFT code's match a calculation with all the electrons."}, "notes": ["A Bader charge is not an oxidation state: in a salt it's usually smaller, and in an alloy it also counts how the atoms share the space.", "Our own script averages the atoms' charges, and gives any maximum of the density on a bond between two like atoms of a non-metal or metalloid to those atoms.", "Electrons between the atoms, as in an electride, count as an atom's unless the density has a maximum there."], "caution": "The crystal's structure or ground state is in some doubt; see the notes after the results.", "structure": {"cell": {"a": 4.536, "b": 8.452, "c": 18.217}, "sites": [["Sr", "2a", 0, 0, 0], ["Sr", "8l", 0, 0.2264, 0.3351], ["Ca", "2d", 0.5, 0, 0.5], ["As", "4h", 0, 0.2451, 0.5], ["As", "4j", 0.5, 0, 0.2851]], "relaxed_in": "r²SCAN+rVV10", "starting_structure": "a calculated one from the Alexandria database"}, "values": {"mean_charges_e": {"Sr": 1.38, "Ca": 1.46, "As": -2.09}, "mean_basin_volumes_Å3": {"Sr": 23.9, "Ca": 16.6, "As": 53.2}}, "ground_state": {"method": "r²SCAN+rVV10", "program": "our DFT code", "energy_above_hull_meV_per_atom": 112, "magnetic_order": "none"}, "notes_on_the_results": {"notes": ["The remaining notes are on the crystal's structure and ground state.", "The ground state's bands, in r²SCAN+rVV10, touch or overlap only slightly, and that functional can close a real gap."]}, "run_times": {"this_property": ["Our DFT code, r²SCAN+rVV10 single point with Bader charges (10 atoms, 288 k-points): 19 s on 16 vCPUs (AMD EPYC)."]}}